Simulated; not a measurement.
{"series": "MoOCl4* → MoCl4* + O*, on the clean faces of conductors", "what_changes": "the face", "about": "These values are gathered from the members' own records, and the series may have further members that aren't given here. A pair of members is compared in the methods that have both. The methods disagree on it if two put it in opposite orders, each by more than any stated margin, and it's otherwise too close to tell if one is within that margin. Signs are counted likewise. A percentage is null where the mean size is within the margin. Agreement between methods doesn't show that they're right.", "quantities": [{"quantity": "the reaction's energy, in eV", "methods_and_checks": ["Plane-wave PAW DFT. rev-vdW-DF2 made the structures and vibrations, from starts that learned potentials proposed, and r²SCAN+rVV10, optB88-vdW and RPBE are single points on those structures. optB88-vdW is close kin to rev-vdW-DF2, so their agreement shows little, and RPBE has no dispersion, so it binds large fragments too weakly. A star marks what is adsorbed. Each fragment is alone in its cell on a clean face, where a film that grows is crowded and rough. Energies are electronic, with no zero-point energy unless they say so. Against 9 binding energies of H, O and small molecules on Ru, Rh and Ir, derived from measurements, the mean absolute error was 0.33 eV (29% of the mean size) in rev-vdW-DF2, 0.49 (43%) in r²SCAN+rVV10, 0.33 (29%) in optB88-vdW and 0.29 (25%) in RPBE. In rev-vdW-DF2, all of them were too strong. RPBE's error is mostly that of NH₃ and two alkanes, which it binds too weakly or not at all. In rev-vdW-DF2, 7 differences between them of over 0.2 eV (0.61 on average) were 25% off, and 100% had the right sign. So rev-vdW-DF2 missed our pass mark (0.2 eV and 25%, with differences under 50% off and 85% right in sign). Trends between faces are barely tested. No measured case had a halogen, a precursor or a large ligand, or was on Mo or a compound. In all 26 whole reactions that were checked against tabulated enthalpies (of metal halides, carbonyls and RuO₄), all four methods put the way from the gaseous precursor to the film too far uphill, by a mean 1.6 to 1.9 eV a molecule (47% to 57% of the mean size). Their spread doesn't show this error, and how it's shared among the steps is unknown."], "members": [{"member": "Mo(110)", "rev-vdW-DF2": -1.16, "r²SCAN+rVV10": -1.18, "optB88-vdW": -1.22, "RPBE": -1.12}, {"member": "Mo(321)", "rev-vdW-DF2": -0.59, "r²SCAN+rVV10": -0.71, "optB88-vdW": -0.64, "RPBE": -0.64}, {"member": "Mo₃Si(110)", "rev-vdW-DF2": -0.13, "r²SCAN+rVV10": -0.05, "optB88-vdW": -0.12, "RPBE": -0.07}, {"member": "Mo₅Si₃(110)", "note": "MoCl4* is 0.79 eV higher in rev-vdW-DF2 in the lowest pose found with no bond past the usual limit.", "rev-vdW-DF2": -1.01, "r²SCAN+rVV10": -1.07, "optB88-vdW": -1.02, "RPBE": -1.01}, {"member": "hexagonal MoSi₂(10-11)", "note": "MoCl4* moves an atom of the slab by 0.96 Å, so it doesn't simply lie on the face as that was cut.", "rev-vdW-DF2": 0.04, "r²SCAN+rVV10": 0.14, "optB88-vdW": 0.08, "RPBE": -0.1}, {"member": "tetragonal MoSi₂(110)", "rev-vdW-DF2": -0.81, "r²SCAN+rVV10": -1.09, "optB88-vdW": -0.8, "RPBE": -0.66}, {"member": "tetragonal MoSi₂(112)", "note": "MoOCl4* moves distant atoms of the slab by up to 0.46 Å, so its energy may include a change of the face itself.", "rev-vdW-DF2": -0.35, "r²SCAN+rVV10": -0.48, "optB88-vdW": -0.38, "RPBE": -0.08}, {"member": "β-Mo₂N(001)", "note": "MoCl4* has a moment in r²SCAN+rVV10 that differs from rev-vdW-DF2's by over 2 μB, so that energy may include the slab's own magnetism.", "rev-vdW-DF2": -0.15, "r²SCAN+rVV10": -0.52, "optB88-vdW": -0.34, "RPBE": 0.06}], "agreement": {"margin": 0.05, "all methods but RPBE": {"on_each_member's_sign": {"agree": 6, "disagree": 0, "too_close_to_tell": 2}, "on_each_pair's_order": {"agree": 25, "disagree": 0, "too_close_to_tell": 3}}, "all methods": {"on_each_member's_sign": {"agree": 5, "disagree": 2, "too_close_to_tell": 1}, "on_each_pair's_order": {"agree": 20, "disagree": 2, "too_close_to_tell": 6}}, "r²SCAN+rVV10 against rev-vdW-DF2": {"on_each_member's_sign": {"agree": 6, "disagree": 0, "too_close_to_tell": 2}, "on_each_pair's_order": {"agree": 25, "disagree": 0, "too_close_to_tell": 3}, "mean_difference": -0.1, "mean_absolute_difference_as_percent_of_the_mean_size": 27.4, "mean_absolute_difference_in_changes_between_members_as_percent_of_their_mean_size": 36.5}, "optB88-vdW against rev-vdW-DF2": {"on_each_member's_sign": {"agree": 7, "disagree": 0, "too_close_to_tell": 1}, "on_each_pair's_order": {"agree": 26, "disagree": 0, "too_close_to_tell": 2}, "mean_difference": -0.035, "mean_absolute_difference_as_percent_of_the_mean_size": 9.4, "mean_absolute_difference_in_changes_between_members_as_percent_of_their_mean_size": 14.4}, "RPBE against rev-vdW-DF2": {"on_each_member's_sign": {"agree": 6, "disagree": 1, "too_close_to_tell": 1}, "on_each_pair's_order": {"agree": 22, "disagree": 1, "too_close_to_tell": 5}, "mean_difference": 0.0675, "mean_absolute_difference_as_percent_of_the_mean_size": 21.7, "mean_absolute_difference_in_changes_between_members_as_percent_of_their_mean_size": 30.9}}}, {"quantity": "the barrier, as the rise from the reactants to the highest of them, the top and the products, in eV", "methods_and_checks": ["Plane-wave PAW DFT. rev-vdW-DF2 made the structures and vibrations, from starts that learned potentials proposed, and r²SCAN+rVV10, optB88-vdW and RPBE are single points on those structures. optB88-vdW is close kin to rev-vdW-DF2, so their agreement shows little, and RPBE has no dispersion, so it binds large fragments too weakly. A star marks what is adsorbed. Each fragment is alone in its cell on a clean face, where a film that grows is crowded and rough. Energies are electronic, with no zero-point energy unless they say so. Against 15 barriers of small molecules on Ru, Rh, Ir and NiAl, derived from measurements (three are those of functionals that match molecular beams, one of them RPBE), the mean absolute error was 0.41 eV (46% of the mean size) in rev-vdW-DF2, 0.50 (55%) in r²SCAN+rVV10, 0.35 (39%) in optB88-vdW and 0.16 (18%) in RPBE. On average rev-vdW-DF2 put the 7 from the gas 0.56 eV (77%) too low, the 5 splittings on the surface 0.29 eV (31%) too low and the 3 recombinations 0.28 eV (22%) too high. In rev-vdW-DF2, 29 differences between them of over 0.2 eV (0.87 on average) were 58% off, and 86% had the right sign. So rev-vdW-DF2 missed our pass mark (0.2 eV and 25%, with differences under 50% off and 85% right in sign). RPBE met it. Trends between faces are barely tested. No measured case had a halogen, a precursor or a large ligand, or was on Mo or a silicide. In all 26 whole reactions that were checked against tabulated enthalpies (of metal halides, carbonyls and RuO₄), all four methods put the way from the gaseous precursor to the film too far uphill, by a mean 1.6 to 1.9 eV a molecule (47% to 57% of the mean size). Their spread doesn't show this error, and how it's shared among the steps is unknown."], "members": [{"member": "Mo(110)", "note": "Further bonds part past its top. On a rigid slab the saddle has no imaginary mode, so its lowest one is left out of the rates. On PET-MAD the molecule broke as it landed in 63 of 64 tries, so it probably also has a faster way to split than this one.", "rev-vdW-DF2": 0.16, "r²SCAN+rVV10": 0.18, "optB88-vdW": 0.12, "RPBE": 0.12}, {"member": "Mo(321)", "note": "On the lowest proposed path DFT couldn't converge this step's saddle, so the barrier is only an estimate, which may be too high or too low. Further bonds part past its top. On PET-MAD the molecule broke as it landed in 50 of 64 tries, so it probably also has a faster way to split than this one.", "rev-vdW-DF2": 0.28, "r²SCAN+rVV10": 0.32, "optB88-vdW": 0.26, "RPBE": 0.18}, {"member": "Mo₃Si(110)", "rev-vdW-DF2": 0.47, "r²SCAN+rVV10": 0.45, "optB88-vdW": 0.46, "RPBE": 0.45}, {"member": "Mo₅Si₃(110)", "note": "Further bonds part past its top. MoCl4* is 0.79 eV higher in rev-vdW-DF2 in the lowest pose found with no bond past the usual limit. On PET-MAD the molecule broke as it landed in 41 of 112 tries, so it probably also has a faster way to split than this one.", "rev-vdW-DF2": 0.32, "r²SCAN+rVV10": 0.31, "optB88-vdW": 0.31, "RPBE": 0.31}, {"member": "hexagonal MoSi₂(10-11)", "note": "On the lowest proposed path DFT couldn't converge this step's saddle, so the barrier is only an estimate, which may be too high or too low. Further bonds part past its top. MoCl4* moves an atom of the slab by 0.96 Å, so it doesn't simply lie on the face as that was cut. On PET-MAD the molecule broke as it landed in 21 of 112 tries, so it probably also has a faster way to split than this one.", "rev-vdW-DF2": 0.63, "r²SCAN+rVV10": 0.81, "optB88-vdW": 0.69, "RPBE": 0.56}, {"member": "tetragonal MoSi₂(110)", "note": "On PET-MAD the molecule broke as it landed in 44 of 112 tries, so it probably also has a faster way to split than this one.", "r²SCAN+rVV10": 0.55, "optB88-vdW": 0.7, "RPBE": 0.8}, {"member": "tetragonal MoSi₂(112)", "note": "On the lowest proposed path DFT couldn't converge this step's saddle, so the barrier is only an estimate, which may be too high or too low. Further bonds part past its top. MoOCl4* moves distant atoms of the slab by up to 0.46 Å, so its energy may include a change of the face itself. The top moves distant atoms of the slab by up to 0.54 Å, so its energy may include a change of the face itself. On PET-MAD the molecule broke as it landed in 17 of 64 tries, so it probably also has a faster way to split than this one.", "rev-vdW-DF2": 0.25, "r²SCAN+rVV10": 0.14, "optB88-vdW": 0.18, "RPBE": 0.64}, {"member": "β-Mo₂N(001)", "note": "MoCl4* has a moment in r²SCAN+rVV10 that differs from rev-vdW-DF2's by over 2 μB, so that energy may include the slab's own magnetism. The top has a moment in r²SCAN+rVV10 that differs from rev-vdW-DF2's by over 2 μB, so that energy may include the slab's own magnetism. On PET-MAD the molecule broke as it landed in 95 of 112 tries, so it probably also has a faster way to split than this one.", "rev-vdW-DF2": 1.47, "r²SCAN+rVV10": 1.34, "optB88-vdW": 1.4, "RPBE": 1.56}]}]}